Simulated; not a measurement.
{"formula": "Ni2Cu2Ga", "space_group": "C2/m", "property": "optical response and colour of a metal", "method": {"name": "r²SCAN", "program": "dft", "known_error": "In our tests on 21 metals, its reflectance near 633 nm missed the measured one by 4 percentage points in the median, but by 19 to 28 in copper, TiN and AuAl₂, and in an earlier test by 38 in VN."}, "notes": ["The spectrum is that of independent particles, without local fields or spin–orbit coupling. The free electrons' damping isn't calculated, but taken as 0.1 eV. The transitions between bands are smeared by 0.1 eV, and their lifetimes, which would smooth peaks and dips, are left out.", "A reflectance is a flat surface's at normal incidence, and the colour is that of its mirror reflection in daylight. They and ε are means over polarisations. The film is free-standing and has that mean ε, and the sunlight is AM1.5G. The sphere is far smaller than the wavelength, and a value for a range is a mean over photon energy.", "r²SCAN puts the filled d bands of Cu too high, so any transitions from them begin too low, in a true metal by some tenths of an eV.", "The lowest plasmon is taken as the first energy at which ε₁ rises through zero with an ε₂ under 2, or under 5 if that zero is sharp. The strongest peak of energy loss can lie far higher. Over 8 eV ε₁ often grazes zero, so the plasmon can be many eV wide, and another zero could have counted. Its energy hasn't been tested against measurement."], "values": {"unscreened_plasma_energy_of_free_electrons_eV": 6.55, "least_unscreened_plasma_energy_over_polarisations_eV": 6.37, "polarisation_of_plasmon_and_onset": "none, as they are those of the mean ε", "lowest_plasmon_eV": 14.78, "interband_onset_eV": null, "reflectance_percent": {"450 nm": 52, "550 nm": 54, "633 nm": 61, "650 nm": 61}, "permittivity_at_633_nm": {"ε1": -7.4, "ε2": 14}, "interband_ε2": {"0.5 eV": 41, "0.75 eV": 21, "1 eV": 21, "1.25 eV": 19, "1.5 eV": 18, "2 eV": 13, "3 eV": 9.9, "5 eV": 8.3}, "plasmonic_quality_−ε1/ε2_at_633_nm": 0.51, "colour_CIELAB": {"L*": 79, "a*": 4, "b*": 3, "C*": 5}, "sunlight_absorbed_by_an_opaque_piece_percent": 34, "daylight_through_a_10_nm_film_percent": 32, "width_of_hyperbolic_range_eV": 0.0, "absorption_of_a_small_sphere_in_water_um2_per_um3": {"400 to 700 nm": 21, "700 to 1350 nm": 5.5}, "mean_interband_ε2_from_800_to_2500_nm": 21}, "structure": {"cell": {"a": 7.767, "b": 3.623, "c": 5.476, "beta": 132.28}, "sites": [["Ni", "4i", 0.4005, 0, 0.1969], ["Cu", "4i", 0.1946, 0, 0.5968], ["Ga", "2a", 0, 0, 0]], "relaxed_in": "r²SCAN", "starting_structure": "a calculated one from the Alexandria database"}, "ground_state": {"method": "r²SCAN", "program": "dft", "energy_above_hull_meV_per_atom": 75, "magnetic_order": "none"}, "notes_on_the_results": {"notes": ["The free electrons' plasma energy is 6.55 eV (6.7 at 3° from a, 6.6 along b and 6.4 nearly perpendicular to the ab plane). The mean ε₁ first rises through zero at 4.39 eV, but with an ε₂ of 6.3 that is too damped to count as a plasmon. The lowest zero that is sharp, or has little loss, is the plasmon at 14.78 eV.", "Up to 8 eV, the mean ε₂ of the transitions between bands has a local peak of 8.6 at 5.1 eV. It is already over 1 at 0.3 eV, the lowest energy that is looked at, so no onset is given. A clear window, in which it stays under 1 just above the plasmon, is looked for only where the plasmon lies under 5 eV.", "At 633 nm, by axis, ε is −11 + 16i at 10° from a, −7.9 + 13i along b and −3.3 + 14i at 53° from c. Depending on the polarisation, the reflectance runs from 53 to 66%, a contrast of 13 points.", "Between 0.5 and 5 eV, a small sphere of it in water absorbs with its most prominent peak at 4.28 eV, where its cross-section for each volume is 59 μm² per μm³ and ε is −0.65 + 6.4i for the polarisation that absorbs most. The sphere's plasmon needs ε₁ near −3.5 and a small ε₂.", "From 5.11 eV to 5.48 eV, ε₁ is negative for one polarisation and positive for another, and that is the widest of several such stretches. But to count as hyperbolic it has to be larger in size than ε₂ in both, and no such range is 0.05 eV wide. Within that stretch it comes nearest at 5.19 eV, where ε is −0.57 + 8.4i along b and 0.50 + 7.3i at 7° from a."]}, "run_times": {"this_property": ["r²SCAN single point with independent-particle optics (5 atoms, 1,080 k-points, 76 bands, k·p interpolation between the k-points): 2.2 min on 4 vCPUs (Intel Xeon)."]}}